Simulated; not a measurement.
{"formula": "MgCu2", "space_group": "Fd-3m", "property": "sound speeds, the Debye temperature, and rough estimates of the thermal conductivity", "method": {"name": "Christoffel's equation for sound, starting from the crystal as relaxed in optB88-vdW", "program": "VASP 6.6.1", "run_in": "optB88-vdW", "by_quantity": ["Debye temperature, longitudinal speed of sound, transverse speed of sound: optB88-vdW, from the elastic constants"], "in_general": "The elastic constants, from strained cells in the ground state's own method, give the speeds and the Debye temperature. Cahill's model gives the conductivity of a glass, and Slack's formula a rough one for the crystal, with no scattering calculated and the anharmonicity guessed from Poisson's ratio. In our test on 51 measured crystals, with r²SCAN's elastic constants, Slack's was typically off by a factor of 2.6, either way. The ground state's own program gives the stresses. Our own scripts fit the elastic constants to them, and apply the published formulas.", "as_run": ["The strained cells have a Gaussian smearing of 0.1 eV, on a k-mesh whose supercell is about 100 Å across."]}, "values": {"longitudinal_sound_speed_of_a_polycrystal_in_km/s": 4.9, "shear_sound_speed_of_a_polycrystal_in_km/s": 2.47, "Debye_mean_of_the_sound_speeds_in_km/s": 2.76, "highest_sound_speed_in_any_direction_in_km/s": 5.08, "lowest_sound_speed_in_any_direction_in_km/s": 2.12, "acoustic_impedance_of_a_polycrystal_in_MRayl": 28.4, "Debye_temperature_from_the_elastic_constants_in_K": 337, "least_lattice_thermal_conductivity_at_300_K_by_Cahill's_model_in_W/(m_K)": 0.84, "lattice_thermal_conductivity_at_300_K_by_Slack's_formula_in_W/(m_K)": null}, "structure": {"origin_choice": 2, "cell": {"a": 7.03}, "sites": [["Mg", "8a", 0.125, 0.125, 0.125], ["Cu", "16d", 0.5, 0.5, 0.5]], "relaxed_in": "optB88-vdW", "starting_structure": "a measured one from the Crystallography Open Database"}, "notes_on_the_results": {"notes": ["Sound, from the elastic constants by VASP's optB88-vdW: in a polycrystal 4.90 km/s lengthwise and 2.47 in shear, from a bulk modulus of 92.0 GPa, a shear modulus of 35.3 GPa and a density of 5.79 g/cm³. Its acoustic impedance is 28.4 MRayl.", "The three waves' speeds in km/s are 4.68, 2.73 and 2.73 along a. Over all directions they range from 2.12 to 5.08.", "Debye temperature: 337 K, from a mean speed of 2.76 km/s, which is over the single crystal's directions and weights the slowest waves most.", "Cahill's model gives 0.84 W/(m K) at 300 K for the conductivity that its lattice would have as a glass, which is roughly the least that it could have.", "In optB88-vdW it is a metal, whose electrons carry and scatter heat, so Slack's estimate is left out.", "The strained cells have a Gaussian smearing of 0.1 eV, on a k-mesh whose supercell is about 100 Å across. A Gaussian smearing of 0.1 eV, as here, can hide a softness that comes from flat bands at the Fermi level, and this calculation tests neither that width nor its k-mesh."]}, "run_times": {"this_calculation": ["The learned potential PET-OMat, finite-difference Hessian to precondition DFT's relaxation, 2 runs (6 atoms): 6 to 7 s each on 4 vCPUs (AMD EPYC).", "VASP, optB88-vdW relaxation in a fixed cell for the elastic constants, 2 runs (6 atoms, 21×21×21 k-mesh): 34 min (2 steps) and 36 min (3 steps) on 16 vCPUs (AMD EPYC).", "Together these used 19 vCPU-hours."]}}